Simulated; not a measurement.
{"formula": "Ag5AsSe4Cl2", "space_group": "Amm2", "property": "orbital make-up of the electronic states", "method": {"name": "r²SCAN+rVV10, with Löwdin's projections of the states", "program": "our DFT code", "known_error": "In our tests on 61 crystals, our DFT code and VASP agreed within 0.05 eV on a centre and 1 point on a share nine times in ten, but another choice of orbitals often changes a share by 10 to 60% of itself, and typically moves a centre by 0.1 eV, or by 0.3 for an early metal's d and 0.7 for a metal's p."}, "notes": ["Our DFT code projects the states on free atoms' orbitals, made orthogonal by Löwdin's method, and our own script averages over energy, so counts and shares are approximate.", "A shell's centre is the mean energy of the middle 80% of its filled states, over all its element's atoms, and its marks are the means around their 10% and 90% points. Its count includes its share of the bonds, so a formally empty shell has one too.", "The shares of the highest filled and the lowest empty state are means over any states that are degenerate with them. Those within 0.3 eV can differ, since a flatter band nearby can outweigh that state.", "The rest of the states lies in shells that aren't named, such as most elements' outer s, or in no orbital, as between the atoms. Most metals' empty p shells aren't projected on, so their neighbours' counts and shares take in part of that weight.", "These states are calculated without spin–orbit coupling, which would split Se 4p.", "The remaining notes are on the crystal's structure and ground state.", "r²SCAN+rVV10 puts Cu's and Ag's filled d levels too high, so such a compound's gap is typically 0.6 to 1.1 eV too narrow, and can close."], "structure": {"cell": {"a": 7.764, "b": 11.82, "c": 6.137}, "sites": [["Ag", "2a", 0, 0, 0], ["Ag", "8f", 0.2657, 0.2031, 0.5324], ["As", "2b", 0.5, 0, 0.9253], ["Se", "4c", 0.2487, 0, 0.7127], ["Se", "4e", 0.5, 0.1567, 0.1656], ["Cl", "4d", 0, 0.171, 0.2712]], "relaxed_in": "r²SCAN+rVV10", "starting_structure": "a calculated one, made by putting other elements into a structure from the Materials Project or the Crystallography Open Database and relaxing it with the learned potential PET-OMat"}, "values": {"filled_shells": {"Ag 4d": {"electrons_per_atom": 9.9, "centre_eV": -3.07, "lower_mark_eV": -4.4, "upper_mark_eV": -1.5}, "As 4s": {"electrons_per_atom": 1.5, "centre_eV": -12.43, "lower_mark_eV": -15.2, "upper_mark_eV": -7.9}, "As 4p": {"electrons_per_atom": 2.9, "centre_eV": null, "lower_mark_eV": null, "upper_mark_eV": -2.1}, "Se 4p": {"electrons_per_atom": 4.6, "centre_eV": -2.88, "lower_mark_eV": -5.6, "upper_mark_eV": -0.4}, "Cl 3p": {"electrons_per_atom": 5.6, "centre_eV": -3.36, "lower_mark_eV": -4.9, "upper_mark_eV": -1.1}}, "shares_within_0.3_eV_of_the_valence_band_top_percent": {"Se 4p": 58, "Ag 4d": 29, "Cl 3p": 9, "As 4p": 1, "the rest": 3}, "shares_within_0.3_eV_of_the_conduction_band_bottom_percent": {"Se 4p": 52, "As 4s": 14, "Ag 4d": 6, "Cl 3p": 2, "the rest": 26}, "shares_of_the_highest_filled_state_percent": {"Se 4p": 67, "Ag 4d": 27, "Cl 3p": 4, "the rest": 2}, "shares_of_the_lowest_empty_state_percent": {"Se 4p": 42, "As 4s": 12, "Ag 4d": 6, "Cl 3p": 1, "the rest": 39}}, "ground_state": {"method": "r²SCAN+rVV10", "program": "our DFT code", "energy_above_hull_meV_per_atom": 11, "magnetic_order": "none"}, "notes_on_the_results": {"notes": ["Part of As 4p lies far down, among the s bands, which pull its lower mark down to −13.3 eV, and can pull its centre too, which comes out at −5.90 eV, so neither is given as a value.", "Energies are from the valence-band top, and states are counted down to −12 eV, or −17 for As 4s, As 4p, Se 4p and Cl 3p. A shell may have gaps between its marks, so its centre is a mean and needn't be a level. Weight in a distant band can pull a mark far out, and the centre too."]}, "run_times": {"this_property": ["Our DFT code, r²SCAN+rVV10 single point with density of states (12 atoms, 144 k-points, 700-point k-mesh for the density of states): 2.7 min on 16 vCPUs (Intel Xeon)."]}}